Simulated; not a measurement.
{"material": "amorphous Ge₂₉Sn₁₂Si₉Te₅₀", "nominal_atomic_percent": {"Ge": 29.0, "Si": 9.0, "Sn": 12.0, "Te": 50.0}, "how_its_cells_were_made": "A learned potential (a NEP) cooled 6 melts of about 100 atoms (starting temperature 1200 K) at 0.7 K/ps, under 0.3 GPa, and another, PET-MAD, annealed them. VASP, in r²SCAN+rVV10 without spin, then relaxed each glass's atoms and volume at 0 K. The melts were cooled under a load, which was chosen to bring six trial glasses near their measured densities. So fast a quench leaves more disorder than a real glass has, and the composition may really crystallise or unmix.", "cell": "Number 1 of 6. One cell's values scatter about the glass's.", "atoms_in_the_cell": {"Ge": 29, "Si": 9, "Sn": 12, "Te": 50}, "structure": {"method": "A learned potential's quench, last relaxed in r²SCAN+rVV10 by our DFT code.", "cubic_cell_side_angstrom": 14.691, "positions_angstrom": {"Ge": [[12.99, 8.09, 8.98], [1.42, 9.75, 3.21], [3.96, 12.53, 13.76], [3.49, 7.85, 3.15], [4.84, 2.48, 0.27], [3.83, 10.22, 9.05], [11.08, 4.55, 7.68], [13.88, 6.65, 5.71], [10.34, 3.76, 10.35], [11.17, 6.02, 13.36], [7.25, 9.08, 9.71], [8.09, 7.48, 11.4], [6.1, 6.24, 14.47], [1.03, 13.89, 0.94], [3.43, 4.99, 6.25], [6.14, 3.58, 10.86], [14.25, 5.12, 9.67], [7.92, 0.47, 13.24], [9.3, 11.01, 13.18], [5.17, 6.91, 6.4], [13.64, 5.99, 13.89], [9.73, 7.38, 0.18], [6.4, 5.77, 12.02], [8.14, 2.66, 9.62], [10.18, 13.95, 9.39], [1.9, 12.23, 2.73], [5.64, 8.98, 7.74], [11.74, 13.65, 1.24], [10.17, 11.91, 10.97]], "Si": [[12.81, 7.9, 2.43], [12.51, 11.31, 10.63], [8.42, 8.76, 13.39], [7.61, 3.36, 7.32], [13.03, 1.16, 6.15], [10.84, 8.9, 1.68], [1.21, 12.17, 11.73], [5.95, 2.05, 6.29], [13.6, 0.62, 3.97]], "Sn": [[4.46, 11.64, 5.28], [2.54, 4.53, 13.01], [14.24, 4.03, 2.9], [12.55, 1.66, 12.82], [6.44, 13.66, 2.2], [7.06, 9.6, 3.31], [1.02, 12.31, 6.54], [4.15, 4.24, 9.08], [9.29, 1.35, 3.87], [10.84, 12.26, 5.26], [1.74, 2.52, 6.94], [3.8, 9.3, 12.75]], "Te": [[1.47, 3.21, 9.87], [13.54, 9.56, 12.06], [4.24, 11.07, 2.12], [11.83, 5.71, 3.13], [5.67, 10.82, 10.97], [12.09, 1.74, 2.3], [6.12, 6.88, 3.98], [2.75, 9.32, 5.57], [6.87, 5.69, 8.07], [1.34, 11.52, 14.21], [0.07, 0.18, 7.74], [10.59, 14.35, 13.56], [11.41, 10.83, 0.14], [9.5, 13.17, 2.75], [8.16, 5.61, 1.31], [3.76, 12.57, 7.99], [11.37, 7.14, 6.98], [1.39, 9.89, 10.52], [6.23, 8.89, 14.63], [10.67, 7.14, 11.01], [12.95, 10.72, 8.17], [5.17, 1.73, 12.37], [13.39, 3.64, 6.44], [13.83, 13.42, 11.12], [9.81, 9.04, 3.95], [3.71, 14.68, 0.86], [3.67, 6.04, 0.68], [1.83, 5.87, 4.26], [4.75, 3.37, 4.54], [1.22, 1.57, 3.55], [4.17, 6.83, 11.12], [11.76, 1.52, 9.96], [13.69, 9.18, 4.48], [3.01, 13.83, 11.52], [9.32, 4.08, 5.62], [0.03, 7.8, 0.8], [6.93, 14.64, 5.33], [14.66, 3.73, 14.66], [10.65, 0.39, 6.41], [7.74, 0.08, 9.88], [2.76, 13.9, 4.66], [13.48, 12.81, 3.98], [9.42, 10.27, 8.96], [0.75, 7.01, 8.03], [10.27, 3.55, 13.27], [0.6, 6.46, 11.9], [4.32, 1.44, 8.16], [7.32, 1.63, 1.1], [7.23, 12.55, 13.97], [7.0, 10.6, 6.1]]}}, "density": {"method": "The volume that VASP's r²SCAN+rVV10 gave after the learned potential's quench.", "known_error": "It was about 4% under the measured density in 32 chalcogenide glasses and films.", "g_per_cm3": 5.32}, "thermal_conductivity": {"method": "Calculated by the harmonic theory of Allen and Feldman, in r²SCAN+rVV10 without spin, by our plane-wave PAW DFT code. That relaxed the cell's atoms again at its volume, to 0.003 eV/Å, and found its force constants by perturbation theory, at 300 eV and Γ. They were interpolated to 4×4×4 wavevectors. The long-ranged forces of the Born charges are left out in this cell, where the filled and empty levels at that k-point, which may be a defect's, lie within 0.5 eV, and the levels there are smeared by 0.05 eV. A mode's diffusivity sums its couplings to the others by the heat flux, and we gave that sum's delta function a Gaussian's standard deviation of 0.32 meV, which is four spacings of the lower half of the modes. The modes have Bose–Einstein statistics, and the structure is frozen at every temperature. Anharmonicity, the long free paths of sound waves, any electrons' heat and a film's interfaces are left out.", "known_error": "It usually reads low, and it failed its check on changes. For about 35 chalcogenide glasses and films at room temperature, it gave a median of about 0.75 of the measured value, and 0.6 to 1.15 for eight in ten. Most bulk selenides read about 0.7, as did Ge₂Sb₂Te₅, the best-measured film, while one laboratory's films and two Te-rich glasses mostly read high. It followed the changes among bulk Ge–Ga–Se glasses, but among like tellurides it did worse than assuming none. Other temperatures are unchecked, and many such glasses soften or crystallise below 600 K.", "at_300_k_w_per_m_k": 0.158, "along_x_y_and_z_at_300_k_w_per_m_k": [0.165, 0.152, 0.156], "by_temperature_w_per_m_k": {"100 K": 0.147, "150 K": 0.154, "200 K": 0.156, "250 K": 0.157, "300 K": 0.158, "400 K": 0.159, "500 K": 0.159, "600 K": 0.159}}, "run_times": ["r²SCAN+rVV10 relaxation, perturbation theory and Allen–Feldman sums in our DFT code (100 atoms): 1,097 s on 16 vCPUs (AMD EPYC)."]}